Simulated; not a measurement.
{"formula": "Y4Pt3Ag", "space_group": "R-3m", "property": "electric field gradients and quadrupole couplings", "method": {"name": "r²SCAN", "program": "dft", "known_error": "These runs use's own PAW data, which differ from the ground state's."}, "notes": ["The gradients are for atoms at rest. Vzz is the tensor's principal value of largest size. A site's number counts its element's sites in the structure's order.", "Spin–orbit coupling is left out, which can move the gradients at and beside Pt. In our tests it moved some heavy elements' by next to nothing, and Bi's in Bi₂Se₃ by over half.", "The remaining notes are on the crystal's structure and ground state.", "The crystal lies 50 meV per atom above another structure of this formula, one built by analogy with a form of Gd₄Pt₃Ag, in space group Pm."], "caution": "Some of these results are doubtful; see the notes after them.", "values": {"sites": {"Y1": {"Vzz_1e21_V_per_m2": -1.36, "asymmetry": 0.0}, "Y2": {"Vzz_1e21_V_per_m2": 1.34, "asymmetry": 0.0}, "Pt1": {"Vzz_1e21_V_per_m2": 2.13, "asymmetry": 0.0, "Vzz_axis": "along c (towards a neighbouring Y)"}, "Pt2": {"Vzz_1e21_V_per_m2": 0.78, "asymmetry": 0.0, "Vzz_axis": "along c (towards a neighbouring Y)"}, "Ag": {"Vzz_1e21_V_per_m2": -1.79, "asymmetry": 0.0}}}, "structure": {"cell": {"a": 4.965, "c": 24.398}, "sites": [["Y", "6c", 0, 0, 0.1219], ["Y", "6c", 0, 0, 0.3719], ["Pt", "3a", 0, 0, 0], ["Pt", "6c", 0, 0, 0.2454], ["Ag", "3b", 0, 0, 0.5]], "relaxed_in": "r²SCAN", "starting_structure": "a calculated one from the Alexandria database"}, "ground_state": {"method": "r²SCAN", "program": "dft", "energy_above_hull_meV_per_atom": 50, "magnetic_order": "none"}, "notes_on_the_results": {"notes": ["At Pt2, a coarser mesh of k-points changes the gradient by 23%.", "By Löwdin's projections in the DFT code, Pt1's d orbitals hold 9.05 electrons, and dxy + dx²−y² − (dxz + dyz)/2 − dz² is 0.00, with z along the axis of Vzz; Pt2's d orbitals hold 9.06 electrons, and dxy + dx²−y² − (dxz + dyz)/2 − dz² is 0.00, with z along the axis of Vzz. These counts move charge from anions to cations, so they compare only between sites with like neighbours, and to about 0.03 electron. A positive imbalance makes Vzz more positive, but uneven p orbitals, which aren't counted, often outweigh it.", "The gradient at Pt1 and Pt2 is what is left of large parts that cancel.", "At Y1, Y2 and Ag, a coarser mesh of k-points may change the gradient by up to a quarter, or by 0.04 × 10²¹ V/m² where it is small.", "We haven't compared a gradient at Pt1 and Pt2 with measurement, so the known error doesn't cover it."]}, "run_times": {"this_property": ["r²SCAN single point with electric field gradients (8 atoms, 2,704 k-points): 74 s on 4 vCPUs (Intel Xeon).", "r²SCAN single point with electric field gradients on a coarser k-mesh as a check (8 atoms, 1,323 k-points): 60 s on 4 vCPUs (Intel Xeon).", "r²SCAN single point (8 atoms, 500 k-points): 21 s on 4 vCPUs (Intel Xeon).", "Together these used 10 vCPU-minutes."]}}